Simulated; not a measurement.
{"formula": "C7H6S5", "space_group": "P-1", "property": "band gap", "method": {"name": "HSE06, without phonons or spin–orbit coupling, but for the values that name the coupling", "program": "dft", "known_error": ""}, "notes": ["HSE06's band edges were sought on its k-mesh, at points where the ground state's bands lie at or near their edges, and where its own levels pointed to a narrower gap. So a place that symmetry doesn't fix is usually taken from those bands, and is only rough.", "Coordinates of k are in the reciprocal axes of the conventional cell."], "values": {"band_gap_eV": 2.1, "gap_type": "indirect", "valence_top_at": "zone-boundary point k = (0.5, 0, 0)", "conduction_bottom_at": "near k = (0.41, 0.41, 0.17)", "least_direct_gap_eV": 2.23, "least_direct_gap_at": "near k = (0.45, 0.38, 0.19)", "band_gap_with_spin_orbit_eV": 2.1}, "structure": {"cell": {"a": 6.812, "b": 7.021, "c": 10.442, "alpha": 86.42, "beta": 83.53, "gamma": 72.87}, "sites": [["C", "2i", 0.1559, 0.4474, 0.2248], ["C", "2i", 0.2205, 0.225, 0.2337], ["C", "2i", 0.2343, 0.125, 0.348], ["C", "2i", 0.227, 0.0311, 0.5908], ["C", "2i", 0.2715, 0.1214, 0.1086], ["C", "2i", 0.2786, 0.7611, 0.7746], ["C", "2i", 0.2901, 0.8552, 0.5299], ["H", "2i", 0.0276, 0.5015, 0.1645], ["H", "2i", 0.1088, 0.5165, 0.3185], ["H", "2i", 0.1352, 0.1618, 0.0545], ["H", "2i", 0.2833, 0.5005, 0.1781], ["H", "2i", 0.3246, 0.9592, 0.119], ["H", "2i", 0.3911, 0.172, 0.0493], ["S", "2i", 0.1752, 0.2489, 0.4968], ["S", "2i", 0.2031, 0.0203, 0.7574], ["S", "2i", 0.2924, 0.6383, 0.9144], ["S", "2i", 0.3146, 0.8603, 0.3627], ["S", "2i", 0.3382, 0.6421, 0.6276]], "relaxed_in": "r²SCAN+rVV10", "starting_structure": "a measured one from the Crystallography Open Database"}, "ground_state": {"method": "r²SCAN+rVV10", "program": "dft", "energy_above_hull_meV_per_atom": 206, "band_gap_eV": 1.5, "magnetic_order": "none"}, "notes_on_the_results": {"notes": ["Spin–orbit coupling doesn't change the gap in r²SCAN on this structure, and so is taken not to change HSE06's.", "The remaining notes are on the crystal's structure and ground state.", "Its volume ends 6% smaller than in the measured structure from which it began. The calculation leaves out thermal and zero-point expansion."]}, "run_times": {"this_property": ["HSE06 single point with band energies (36 atoms, 32 k-points, bands at 6 k-points): 25 s on 32 vCPUs (AMD EPYC).", "r²SCAN single point, 2 runs (36 atoms): 7 s (24 k-points) and 11 s (90 k-points) on 16 vCPUs (AMD EPYC).", "r²SCAN single point with band energies, 3 runs (36 atoms, 24 k-points): from 7 s (bands at 15 k-points) to 13 s (bands at 110 k-points) on 16 vCPUs (AMD EPYC), summing to 32 s.", "r²SCAN+SOC single point with band energies (36 atoms, 24 k-points, with a search for the band edges over many further k-points): 17 s on 16 vCPUs (AMD EPYC).", "Together these used 31 vCPU-minutes.", "Of these, the runs added for a study of the band edges with spin–orbit coupling (methods run: r²SCAN, r²SCAN+SOC) used 18 vCPU-minutes.", "A calculation may also rest on runs that weren't added for it."]}}